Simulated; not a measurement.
{"formula": "Ta6NbRu", "space_group": "I4/mmm", "property": "relaxed structure and formation energy", "method": {"name": "r²SCAN", "program": "dft", "known_error": "On alloys and other crystals with few anions or none in our tests, it missed measured formation enthalpies by 0.05 eV per atom and volumes by 1.5% on average. Its competing phases and elements may have used one too. Put on one zero, their energies agreed within 0.13 meV per atom in nine of ten, but about one magnetic run in fifty ended in another state."}, "notes": ["A learned potential took the relaxation's first steps, and DFT finished it. No distortion of lower symmetry was looked for, except any that an order of spins or orbitals brings, so the crystal may be unstable against one.", "The values with spin–orbit coupling rest on a further run, with no atom moved. All the others leave it out.", "The hull is built from a list of measured and predicted phases of these elements, in the same method. Most of those were relaxed by a learned potential and then loosely by DFT, which in a few left the potential's cell as it was.", "In our tests the cohesive energies of 22 transition metals missed by 0.4 eV per atom on average, and a compound carries its elements' errors in proportion.", "The states at the Fermi level are averaged over about 0.1 eV.", "A label such as Ta1 counts that element's sites, in the structure's order.", "The formation energy is relative to bcc Ta, bcc Nb and hcp Ru.", "Our list of phases has no other structure of this formula, so none was compared."], "values": {"formation_energy_eV_per_atom": -0.174, "energy_above_hull_meV_per_atom": 7, "cohesive_energy_eV_per_atom": 7.73, "band_gap_eV": 0.0, "states_at_fermi_level_per_eV_per_atom": 0.85, "unenhanced_sommerfeld_coefficient_mJ_per_K2_per_mol_of_atoms": 2.01, "density_g_per_cm3": 15.36, "volume_Å3_per_atom": 17.29, "magnetic_order": "none", "formation_energy_with_spin_orbit_eV_per_atom": -0.179, "band_gap_with_spin_orbit_eV": 0.0, "states_at_fermi_level_with_spin_orbit_per_eV_per_atom": 0.86, "dimensions_of_bonding": 3, "is_polar": false, "nearest_neighbours_Å": {"Ta–Nb": 2.79, "Ta–Ru": 2.79, "Ta–Ta": 2.83}, "neighbours": {"Ta1": "12 Ta (4 at 2.83, 4 at 2.87 and 4 at 3.24 Å), 1 Nb at 3.25 Å and 1 Ru at 3.33 Å", "Ta2": "2 Nb at 2.79 Å, 2 Ru at 2.79 Å and 10 Ta at 2.83 to 3.39 Å", "Nb": "10 Ta (8 at 2.79 and 2 at 3.25 Å) and 4 Ru at 3.24 Å", "Ru": "10 Ta (8 at 2.79 and 2 at 3.33 Å) and 4 Nb at 3.24 Å"}, "lowest_mixture_of_other_formulas": [{"formula": "Ta4NbRu", "space_group": "Cmmm", "share_of_atoms": 0.75, "formation_energy_eV_per_atom": -0.239, "structure_is_by_analogy": true}, {"formula": "Ta", "space_group": "P-42_1m", "share_of_atoms": 0.25, "formation_energy_eV_per_atom": -0.01, "lies_below_the_elements_reference": true, "structure_is_from": "the Materials Project"}], "energy_above_that_mixture_meV_per_atom": 7}, "structure": {"cell": {"a": 4.586, "c": 13.151}, "sites": [["Ta", "4e", 0, 0, 0.2471], ["Ta", "8g", 0, 0.5, 0.1211], ["Nb", "2a", 0, 0, 0], ["Ru", "2b", 0, 0, 0.5]], "relaxed_in": "r²SCAN", "before_relaxation": {"source": "a guess, made by putting other elements into another crystal's structure, and relaxing or resizing it with learned potentials", "space_group": "I4/mmm", "cell": {"a": 4.592, "c": 13.188}, "sites": [["Ta", "4e", 0, 0, 0.2464], ["Ta", "8g", 0, 0.5, 0.1206], ["Nb", "2a", 0, 0, 0], ["Ru", "2b", 0, 0, 0.5]]}}, "notes_on_the_results": {"notes": ["The relaxed crystal is itself among the listed phases, one built by analogy with a form of Ta₆TcRu.", "No lower state came from starting with parallel or opposed spins."]}, "run_times": {"relaxation_and_ground_state": ["The learned potential PET-MAD, first guess at the structure, which DFT may not use (8 atoms): 24 s on 4 vCPUs (AMD EPYC).", "r²SCAN single point, 9 runs: from 7 s (8 atoms, 288 k-points, light settings) to 27 s (16 atoms, 128 k-points, spin-polarised, light settings) on 4 vCPUs (AMD EPYC), summing to 2.0 min.", "r²SCAN single point, 2 runs (16 atoms, spin-polarised, light settings): 12 s (128 k-points) and 20 s (144 k-points) on 16 vCPUs (AMD EPYC).", "r²SCAN relaxation (8 atoms, 256 k-points, 5 steps): 12 s on 4 vCPUs (AMD EPYC).", "r²SCAN relaxation (8 atoms, 800 k-points, 4 steps): 16 s on 16 vCPUs (AMD EPYC).", "r²SCAN single point with band energies (8 atoms, 288 k-points, bands at 153 k-points): 18 s on 4 vCPUs (AMD EPYC).", "r²SCAN single point with density of states (8 atoms, 147 k-points, 1,176-point k-mesh for the density of states): 15 s on 4 vCPUs (AMD EPYC).", "r²SCAN+SOC single point with density of states (8 atoms, 147 k-points, 1,176-point k-mesh for the density of states): 16 s on 16 vCPUs (Intel Xeon).", "Together these used 30 vCPU-minutes."]}}